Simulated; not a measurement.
{"formula": "LaGaO3", "space_group": "Pnma", "property": "an insulator's gap by self-consistent GW, the same whatever the starting functional", "method": {"name": "QSGW, starting from the crystal as relaxed in r²SCAN", "program": "VASP 6.6.1; our DFT code", "as_run": ["QSGW, by VASP on top of our DFT code's G₀W₀, on the structure that r²SCAN relaxed in our DFT code, without spin–orbit coupling or phonons. Starting from HSE06, the levels and orbitals are iterated in both G and the screening."], "by_quantity": ["band gap, least direct gap: QSGW"], "in_general": "Quasiparticle self-consistent GW iterates the levels and orbitals until they reproduce themselves, so it doesn't depend on the starting functional. Its screening lacks the attraction between electrons and holes and is too weak, so its gaps were 0.55 eV wider than measured ones on average over 154 crystals (Großmann and colleagues, 2025). Spin–orbit coupling and phonons, which both narrow gaps, are left out. Our DFT code calculates the first step and VASP the further cycles. Our own scripts extrapolate the first step in plane waves and k-points, add the cycles' change, corrected for their coarse mesh, and interpolate onto denser bands."}, "notes": ["QSGW, by VASP on top of our DFT code's G₀W₀, on the structure that r²SCAN relaxed in our DFT code, without spin–orbit coupling or phonons. Starting from HSE06, the levels and orbitals are iterated in both G and the screening."], "values": {"band_gap_by_QSGW_in_eV": 7.14, "least_direct_gap_by_QSGW_in_eV": 7.25}, "structure": {"cell": {"a": 5.501, "b": 7.782, "c": 5.522}, "sites": [["La", "4c", 0.0203, 0.25, 0.4947], ["Ga", "4a", 0, 0, 0], ["O", "4c", -0.0086, 0.25, 0.9307], ["O", "8d", 0.2261, 0.5371, 0.7267]], "relaxed_in": "r²SCAN", "starting_structure": "a measured one from the Crystallography Open Database"}, "notes_on_the_results": {"notes": ["Band gap by QSGW: 7.14 eV, indirect, from the zone-boundary point k = (0.5, 0, 0.5) to Γ. The least direct gap is 7.25 eV, at Γ. Here k is in the reciprocal axes of the conventional cell.", "Between the two edge states HSE06 gives a gap of 5.42 eV, one step of GW from it gives 6.40 and QSGW gives 7.14."], "on_the_method": {"caveats": ["The numerical error is about ±0.12 eV, its largest part from the first step's extrapolations."], "uncertainty_of_the_calculation": {"band gap": "0.12 eV"}}}, "run_times": {"this_calculation": ["Our DFT code, G₀W₀@HSE06 quasiparticle energies with their ground state, 2 runs (20 atoms, 621 bands, 100 eV screening cutoff): 8.2 min (16 k-points) and 15 min (32 k-points) on 16 vCPUs.", "Our DFT code, G₀W₀@r²SCAN quasiparticle energies with their ground state, 3 runs (20 atoms, 2 k-points): from 35 s (621 bands, 100 eV screening cutoff) to 10 min (1,238 bands, 165 eV screening cutoff) on 4 vCPUs (AMD EPYC), summing to 12 min.", "Our DFT code, G₀W₀@r²SCAN quasiparticle energies with their ground state (20 atoms, 2 k-points, 2,351 bands, 260 eV screening cutoff): 6.6 min on 16 vCPUs (AMD EPYC).", "Our DFT code, r²SCAN single point with band energies (20 atoms, 36 k-points, bands at 6 k-points): 6 s on 4 vCPUs (AMD EPYC)."]}}